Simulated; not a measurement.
{"formula": "La4Zr3O12", "space_group": "P-1", "property": "spin–orbit splittings at the band edges", "method": {"name": "r²SCAN with spin–orbit coupling", "program": "dft", "known_error": "In our tests on 11 semiconductors with no atom heavier than tellurium, r²SCAN's split-off energies were typically 5% under the measured ones (in Carrier and Wei, arXiv:cond-mat/0403409), while its gaps are usually too narrow, and its spin splittings have had only one test against measurement (Sakano et al., arXiv:1205.3005)."}, "notes": ["The bands, and so the gap, were made self-consistent with spin–orbit coupling, with no atom moved.", "The crystal has an inversion, which with time reversal keeps every level twofold, so no band's spins are split.", "Coordinates of k are in the reciprocal axes of the conventional cell.", "The remaining notes are on the crystal's structure and ground state.", "The gap in r²SCAN is typically 20 to 30% too narrow, by our tests."], "caution": "The crystal's structure or ground state is in some doubt; see the notes after the results.", "values": {"r²SCAN_gap_without_the_coupling_eV": 4.13, "r²SCAN_gap_with_the_coupling_eV": 4.13, "valence_top_at": "zone-boundary point k = (0, 0.5, −0.5)", "conduction_bottom_at": "Γ", "valence_spin_splitting_meV": 0, "valence_spin_splitting_coefficient_α_eV_Å": 0, "conduction_spin_splitting_meV": 0, "conduction_spin_splitting_coefficient_α_eV_Å": 0}, "structure": {"cell": {"a": 6.603, "b": 6.745, "c": 13.155, "alpha": 98.85, "beta": 98.51, "gamma": 99.38}, "sites": [["La", "2i", 0.1216, 0.1281, 0.3976], ["La", "2i", 0.1912, 0.3899, 0.682], ["La", "2i", 0.2148, 0.3927, 0.18], ["La", "2i", 0.3505, 0.7056, 0.9554], ["Zr", "2i", 0.1066, 0.1391, 0.9028], ["Zr", "2i", 0.3526, 0.6655, 0.4505], ["Zr", "2i", 0.4836, 0.9893, 0.7456], ["O", "2i", 0.0504, 0.841, 0.9585], ["O", "2i", 0.0573, 0.401, 0.846], ["O", "2i", 0.101, 0.8139, 0.4624], ["O", "2i", 0.1112, 0.4448, 0.3463], ["O", "2i", 0.1774, 0.0545, 0.7268], ["O", "2i", 0.202, 0.0204, 0.2027], ["O", "2i", 0.3104, 0.3812, 0.0177], ["O", "2i", 0.3351, 0.4184, 0.5297], ["O", "2i", 0.4103, 0.0664, 0.9011], ["O", "2i", 0.4247, 0.6902, 0.7808], ["O", "2i", 0.4393, 0.7185, 0.3053], ["O", "2i", 0.5003, 0.1353, 0.4067]], "relaxed_in": "r²SCAN", "starting_structure": "a guess, made by putting other elements into another crystal's structure, and relaxing or resizing it with learned potentials"}, "ground_state": {"method": "r²SCAN", "program": "dft", "energy_above_hull_meV_per_atom": 67, "magnetic_order": "none"}, "notes_on_the_results": {"notes": ["Without the coupling, neither edge is a threefold level that lies clear of the other bands, so no split-off energy is given.", "The remaining notes are on the crystal's structure and ground state.", "Another structure of this formula, one built by analogy with a form of Y₄Zr₃O₁₂, in space group P-1 too but with its atoms arranged differently, lies 26 meV per atom below the crystal."]}, "run_times": {"this_property": ["r²SCAN+SOC single point with band energies (38 atoms, 18 k-points, with a search for the band edges over many further k-points): 59 s on 16 vCPUs (AMD EPYC)."]}}